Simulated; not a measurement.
{"material": "amorphous SiO₂/largely crystalline HfO₂ with an oxide layer of 75% Lu and 25% Sc", "family": "dipole layers between amorphous silica and largely crystalline hafnia", "design": {"dopant": "Sc", "codopant": "Lu", "share": 75}, "added_cations_1e14_per_cm2": {"Lu": 5.44, "Sc": 1.81}, "method": "Learned potentials made this structure. NEP89 quenched the two films, and PET-MAD relaxed them, and then, with every mass set to 25 u, melted the middle of the stack at 5000 K, held it at 3200 K for 4.5 ps, cooled it to 1400 K in 9 ps and then to 100 K, and relaxed it. r²SCAN at 500 eV (PAW, Γ point, dipole correction) then relaxed it for up to 12 steps, towards 0.12 eV/Å. Atoms tagged 0 stayed where the potentials put them, and those tagged 2 moved as one body. The undoped stacks' and crystalline oxides' values were calculated beforehand in the DFT code, with the same PAW files. A threshold shift is the vacuum step of a blank, which is the same stack with a layer of HfO₂, less this stack's.", "check_against_measurements": "This method missed its check: for six elements, differences between mean shifts were 0.32 V off, where 0.25 was allowed and predicting no change gives 0.44. That supports a large change's direction, and not its size. The other quantities are unchecked. No measured shift was compared for Lu. Measured with Sc alone, in other stacks: −0.05 V for a whole film of its oxide, with fixed charge taken out (Adachi et al., ECS Transactions 11(4), 157, 2007).", "limits": "There is no silicon channel, gate metal or fixed charge, and the layer was put at the interface by hand. The potentials have no explicit long-range electrostatics. PET-MAD's energies favour large dipoles more than r²SCAN's do, so it probably exaggerates differences between layers. The slab's free faces can set its gap. The melt's height is fixed by an assumed volume for each oxide, which the added thickness mostly repeats.", "note": "This is one small glass. Its step scatters from glass to glass by 0.6 to 1.2 V, depending on the layer, so only the mean of many is a prediction. A state's shares are as the DFT code divides it among the atoms, and another division would give other shares.", "zero_of_the_shifts": "The blank only adds HfO₂ to HfO₂, which should shift nothing, yet its vacuum step lies 0.26 ± 0.05 V from that of the stack with no layer, for an unknown cause. So the zero of these shifts is unsure by about that much, and those from the blank were mostly more negative than the measured ones. This layer's mean shift is negative from the blank and positive from the stack with no layer, so the calculation doesn't show which way it moves a threshold.", "threshold_shift_of_all_cells_V": {"mean": -0.256, "standard_error": 0.078, "cells": 124, "mean_from_the_stack_with_no_layer": 0.012}, "r2SCAN": {"vacuum_step_hafnia_less_silica_eV": -0.766, "slab_gap_eV": 4.356, "highest_filled_state_shares": {"Si": 0.01, "O": 0.89, "Hf": 0.03, "Lu": 0.06, "Sc": 0.01}, "lowest_empty_state_shares": {"Si": 0.0, "O": 0.39, "Hf": 0.6, "Lu": 0.0, "Sc": 0.0}, "threshold_shift_V": -0.629, "largest_force_left_eV_per_angstrom": 0.046, "dopants": {"Lu": {"effective_coordination_number": 5.29, "oxygen_bond_angstrom": 2.212, "share_of_its_oxygens_on_Si": 0.47, "share_of_its_oxygens_on_Hf": 0.57}, "Sc": {"effective_coordination_number": 4.9, "oxygen_bond_angstrom": 2.096, "share_of_its_oxygens_on_Si": 0.36, "share_of_its_oxygens_on_Hf": 0.55}}, "Si_O_Si_bridges": 41, "oxygens_on_one_Si": 14, "O_O_bonds": 0}, "structure_from_the_learned_potentials": {"cell_angstrom": [10.5, 10.5, 29.0], "elements": "Si O O Si O O O O O O O O O O Si O O O O Si O Si O Si O O O Si O O Si O Si Si O O O O O Si O O Si Si Si Si Si O O O O O O Si Si O O O Si Si Si Si O O O O O O Si Si O O O O Hf O O Hf Hf O O Hf O O O O O Hf Hf O O Hf Hf O O Hf O O O O O Hf O O O Hf Hf Hf O O Hf O O O Hf O O O O O O O O Hf O Hf Hf Hf Hf O O O O O O O O Hf Hf Hf Hf O O O Lu O O O Lu Sc O O Lu Lu O O O O Lu O Lu O O Sc", "tags": "10011111001101001000000010101101100110010001010000011001001111001111100122122122222111111222112121112121222112121222112211221121211122121222111111111111111111111111", "positions_angstrom": [[5.354, 4.768, 9.857], [6.033, 1.217, 6.4], [3.886, 8.082, 8.716], [3.16, 3.25, 11.138], [2.192, 10.103, 16.352], [1.519, 6.25, 11.888], [10.268, 0.41, 10.014], [6.364, 3.483, 9.925], [4.447, 2.524, 8.127], [1.002, 2.716, 5.363], [3.028, 2.56, 15.946], [7.988, 1.812, 11.372], [8.086, 0.843, 8.086], [1.5, 7.78, 9.867], [3.244, 1.565, 8.656], [6.092, 9.52, 7.932], [1.654, 3.646, 11.675], [9.304, 9.105, 8.135], [6.905, 5.936, 6.129], [1.547, 9.244, 5.967], [5.449, 5.414, 8.379], [9.769, 4.477, 8.596], [0.288, 3.91, 7.496], [2.596, 6.413, 6.09], [6.283, 0.05, 12.336], [10.462, 9.365, 5.688], [7.812, 9.958, 10.143], [6.982, 0.121, 7.102], [5.543, 5.287, 13.741], [3.8, 4.351, 10.143], [2.14, 1.703, 5.978], [7.57, 4.243, 12.056], [6.57, 5.502, 12.481], [4.805, 9.402, 8.903], [7.857, 9.764, 6.034], [8.968, 3.522, 9.648], [2.165, 4.8, 14.045], [8.753, 5.523, 7.906], [1.642, 5.239, 5.492], [3.491, 10.102, 17.289], [5.622, 3.816, 6.228], [9.032, 7.354, 6.071], [8.516, 5.862, 6.342], [7.714, 0.247, 11.523], [4.952, 2.414, 6.576], [9.892, 8.645, 12.54], [9.152, 8.893, 6.5], [4.192, 6.049, 6.071], [2.104, 0.169, 5.426], [2.278, 7.878, 5.385], [9.487, 4.816, 5.481], [2.771, 1.915, 10.182], [0.902, 9.214, 12.495], [5.515, 5.344, 6.743], [2.284, 7.912, 8.467], [5.207, 9.41, 10.429], [2.138, 6.531, 7.645], [2.01, 1.713, 7.614], [9.034, 10.4, 9.115], [1.182, 4.805, 12.765], [0.512, 6.711, 10.61], [7.76, 3.293, 10.749], [3.814, 0.082, 8.494], [1.738, 9.137, 7.571], [0.106, 5.481, 9.667], [8.749, 9.861, 12.471], [5.757, 5.79, 11.062], [3.315, 10.212, 12.088], [4.859, 9.764, 11.954], [0.465, 4.179, 5.906], [3.65, 2.209, 5.629], [4.928, 8.458, 12.926], [7.359, 10.001, 23.57], [2.111, 2.99, 23.588], [5.91, 5.878, 16.043], [2.111, 9.994, 23.576], [4.554, 6.487, 23.637], [1.599, 8.085, 19.163], [5.983, 2.99, 22.096], [9.798, 2.994, 23.634], [7.358, 2.997, 23.564], [0.738, 9.995, 22.104], [9.8, 6.497, 23.628], [1.988, 7.303, 17.336], [0.872, 6.391, 19.992], [5.762, 7.485, 17.638], [3.473, 3.306, 19.095], [4.527, 2.797, 17.28], [6.986, 4.697, 19.457], [2.111, 6.497, 23.586], [4.554, 2.985, 23.632], [0.74, 2.996, 22.113], [2.371, 4.982, 19.542], [6.3, 2.93, 20.014], [10.123, 4.744, 21.818], [6.716, 9.281, 16.684], [2.147, 8.242, 21.624], [8.993, 1.718, 18.97], [1.051, 10.181, 19.819], [10.455, 8.567, 18.086], [7.395, 8.244, 21.619], [5.025, 7.997, 19.371], [10.122, 8.246, 21.812], [2.2, 7.54, 14.738], [2.15, 4.747, 21.631], [8.653, 8.245, 23.201], [3.403, 1.237, 23.209], [7.105, 1.038, 19.373], [0.003, 6.274, 15.732], [7.397, 4.752, 21.615], [2.232, 1.541, 19.508], [4.554, 9.987, 23.634], [6.162, 6.443, 20.035], [9.8, 9.995, 23.627], [8.65, 1.245, 23.198], [7.394, 1.245, 21.612], [9.542, 8.05, 14.002], [6.833, 7.606, 15.455], [10.122, 1.248, 21.814], [4.867, 1.238, 21.813], [3.388, 9.116, 18.629], [1.387, 4.646, 17.748], [4.872, 4.741, 21.821], [3.403, 8.237, 23.21], [3.458, 6.663, 19.546], [1.962, 5.833, 16.002], [8.65, 4.744, 23.201], [10.322, 3.352, 18.144], [5.984, 9.991, 22.102], [0.996, 3.141, 19.99], [5.953, 4.547, 17.725], [5.662, 3.094, 15.582], [2.147, 1.25, 21.624], [4.87, 8.238, 21.819], [9.847, 2.839, 16.305], [7.36, 6.496, 23.58], [7.955, 9.994, 18.166], [0.741, 6.495, 22.109], [5.989, 6.491, 22.107], [3.406, 4.738, 23.214], [9.976, 0.014, 18.147], [5.89, 9.896, 19.918], [7.694, 5.032, 15.566], [0.965, 1.575, 17.965], [1.313, 0.721, 11.779], [6.31, 1.739, 17.691], [7.303, 10.161, 15.119], [4.862, 9.885, 16.527], [7.077, 8.678, 13.68], [9.087, 5.965, 14.391], [10.152, 4.845, 13.135], [4.076, 2.823, 12.343], [0.57, 8.49, 15.925], [7.638, 3.127, 16.46], [1.087, 1.384, 13.694], [7.577, 6.674, 12.925], [3.972, 5.29, 16.019], [8.588, 4.351, 18.376], [4.073, 3.658, 14.291], [3.663, 1.022, 18.127], [2.724, 8.04, 12.881], [10.165, 10.484, 16.204], [9.806, 7.569, 11.297], [1.104, 1.45, 15.616]]}, "structure_after_r2SCAN": {"cell_angstrom": [10.5, 10.5, 29.0], "elements": "Si O O Si O O O O O O O O O O Si O O O O Si O Si O Si O O O Si O O Si O Si Si O O O O O Si O O Si Si Si Si Si O O O O O O Si Si O O O Si Si Si Si O O O O O O Si Si O O O O Hf O O Hf Hf O O Hf O O O O O Hf Hf O O Hf Hf O O Hf O O O O O Hf O O O Hf Hf Hf O O Hf O O O Hf O O O O O O O O Hf O Hf Hf Hf Hf O O O O O O O O Hf Hf Hf Hf O O O Lu O O O Lu Sc O O Lu Lu O O O O Lu O Lu O O Sc", "tags": "10011111001101001000000010101101100110010001010000011001001111001111100122122122222111111222112121112121222112121222112211221121211122121222111111111111111111111111", "positions_angstrom": [[5.328, 4.711, 9.823], [6.033, 1.217, 6.4], [3.886, 8.082, 8.716], [3.128, 3.232, 11.066], [2.232, 9.865, 16.191], [1.52, 6.184, 11.848], [10.269, 0.392, 9.989], [6.346, 3.43, 9.874], [4.447, 2.524, 8.127], [1.002, 2.716, 5.363], [3.055, 2.339, 15.818], [8.0, 1.765, 11.326], [8.086, 0.843, 8.086], [1.518, 7.77, 9.874], [3.244, 1.565, 8.656], [6.092, 9.52, 7.932], [1.62, 3.601, 11.569], [9.304, 9.105, 8.135], [6.905, 5.936, 6.129], [1.547, 9.244, 5.967], [5.449, 5.414, 8.379], [9.769, 4.477, 8.596], [0.288, 3.91, 7.496], [2.596, 6.413, 6.09], [6.32, 0.002, 12.335], [10.462, 9.365, 5.688], [7.824, 9.914, 10.134], [6.982, 0.121, 7.102], [5.531, 5.189, 13.7], [3.756, 4.322, 10.053], [2.14, 1.703, 5.978], [7.521, 4.152, 12.023], [6.542, 5.416, 12.433], [4.805, 9.402, 8.903], [7.857, 9.764, 6.034], [8.958, 3.511, 9.626], [2.135, 4.614, 13.948], [8.753, 5.523, 7.906], [1.642, 5.239, 5.492], [3.529, 9.83, 17.125], [5.622, 3.816, 6.228], [9.032, 7.354, 6.071], [8.516, 5.862, 6.342], [7.743, 0.202, 11.515], [4.952, 2.414, 6.576], [9.926, 8.586, 12.499], [9.152, 8.893, 6.5], [4.192, 6.049, 6.071], [2.104, 0.169, 5.426], [2.278, 7.878, 5.385], [9.487, 4.816, 5.481], [2.754, 1.872, 10.163], [0.939, 9.136, 12.467], [5.515, 5.344, 6.743], [2.284, 7.912, 8.467], [5.232, 9.405, 10.419], [2.138, 6.531, 7.645], [2.01, 1.713, 7.614], [9.027, 10.391, 9.108], [1.148, 4.722, 12.681], [0.525, 6.684, 10.588], [7.741, 3.242, 10.703], [3.814, 0.082, 8.494], [1.738, 9.137, 7.571], [0.124, 5.464, 9.64], [8.794, 9.814, 12.442], [5.701, 5.719, 11.044], [3.355, 10.174, 12.08], [4.893, 9.727, 11.95], [0.465, 4.179, 5.906], [3.65, 2.209, 5.629], [4.972, 8.39, 12.875], [7.41, 9.721, 23.382], [2.162, 2.71, 23.399], [5.939, 5.667, 15.919], [2.162, 9.715, 23.387], [4.605, 6.207, 23.448], [1.62, 7.826, 19.008], [6.034, 2.71, 21.908], [9.849, 2.714, 23.445], [7.409, 2.718, 23.376], [0.789, 9.716, 21.916], [9.851, 6.218, 23.439], [2.03, 7.071, 17.194], [0.904, 6.112, 19.807], [5.773, 7.223, 17.485], [3.51, 3.041, 18.923], [4.583, 2.532, 17.136], [7.018, 4.432, 19.278], [2.162, 6.218, 23.398], [4.606, 2.705, 23.443], [0.791, 2.717, 21.924], [2.409, 4.716, 19.367], [6.339, 2.661, 19.826], [10.175, 4.465, 21.63], [6.758, 9.034, 16.598], [2.198, 7.963, 21.436], [9.036, 1.47, 18.805], [1.089, 9.92, 19.652], [10.486, 8.313, 17.926], [7.446, 7.965, 21.431], [5.04, 7.724, 19.222], [10.173, 7.966, 21.624], [2.232, 7.328, 14.6], [2.201, 4.468, 21.443], [8.704, 7.966, 23.013], [3.454, 0.958, 23.021], [7.156, 0.78, 19.206], [0.021, 6.088, 15.603], [7.448, 4.473, 21.427], [2.28, 1.277, 19.326], [4.605, 9.708, 23.446], [6.198, 6.173, 19.849], [9.851, 9.716, 23.439], [8.701, 0.965, 23.01], [7.445, 0.966, 21.424], [9.564, 7.942, 13.928], [6.963, 7.389, 15.351], [10.174, 0.969, 21.626], [4.918, 0.959, 21.624], [3.416, 8.858, 18.472], [1.409, 4.392, 17.583], [4.923, 4.462, 21.633], [3.454, 7.957, 23.021], [3.488, 6.392, 19.394], [1.97, 5.597, 15.894], [8.701, 4.465, 23.013], [10.345, 3.095, 17.999], [6.036, 9.711, 21.913], [1.042, 2.876, 19.81], [5.979, 4.276, 17.562], [5.687, 2.863, 15.415], [2.198, 0.97, 21.436], [4.922, 7.959, 21.63], [9.906, 2.598, 16.152], [7.411, 6.217, 23.392], [8.023, 9.718, 18.058], [0.792, 6.216, 21.921], [6.04, 6.212, 21.918], [3.457, 4.459, 23.026], [10.022, -0.242, 17.998], [5.924, 9.633, 19.727], [7.71, 4.801, 15.437], [1.01, 1.32, 17.799], [1.339, 0.645, 11.704], [6.367, 1.457, 17.51], [7.347, 9.994, 15.086], [4.887, 9.583, 16.348], [7.124, 8.559, 13.605], [9.056, 5.848, 14.317], [10.11, 4.776, 13.0], [4.102, 2.81, 12.221], [0.613, 8.276, 15.779], [7.679, 2.859, 16.267], [1.1, 1.319, 13.585], [7.572, 6.577, 12.822], [3.982, 5.07, 15.919], [8.621, 4.094, 18.207], [4.069, 3.491, 14.214], [3.716, 0.755, 17.951], [2.769, 7.948, 12.805], [10.198, 10.262, 16.061], [9.808, 7.538, 11.243], [1.132, 1.257, 15.514]]}, "run_times": ["melt and quench of 2 cells with the learned potential PET-MAD, 64 runs (164 atoms): 2,024 to 5,140 s each on 4 vCPUs (AMD EPYC, Intel Xeon).", "r²SCAN relaxation, 128 runs (164 atoms): 130 to 1,020 s each on 16 vCPUs (AMD EPYC, Intel Xeon).", "HSE06 single point, 4 runs (164 atoms): 425 to 596 s each on 16 vCPUs (AMD EPYC)."]}